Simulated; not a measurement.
{"formula": "Y4GaGeTe2", "space_group": "P2/m", "property": "plasma frequency and Fermi velocity", "method": {"name": "r²SCAN+rVV10", "program": "The DFT code and BoltzTraP2 26.3.1", "known_error": "In our tests on 28 metals, its plasma frequencies missed the measured ones by 13% in the median and were mostly too high, most of all in the magnets Fe and FeSn, at 1.7 and 2.6 times the measured."}, "notes": ["BoltzTraP2 interpolated the bands from 1899 irreducible k-points. The sums over the Fermi surface are at 300 K, without spin–orbit coupling. The plasma frequency is Drude's, unscreened. All electrons are taken to have one mean free path λ, which isn't calculated. Correlations that make electrons heavier are left out."], "values": {"plasma_frequency_eV": 2.42, "rms_fermi_velocity_1e5_m_per_s": 3.42, "resistivity_times_mean_free_path_1e-16_ohm_m2": 31.1, "lowest_plasma_frequency_eV": 1.64, "highest_plasma_frequency_eV": 2.76, "resistivity_times_mean_free_path_along_best_axis_1e-16_ohm_m2": 24.7, "resistivity_times_mean_free_path_along_worst_axis_1e-16_ohm_m2": 61.2}, "structure": {"cell": {"a": 7.259, "b": 4.165, "c": 7.626, "beta": 108.27}, "sites": [["Y", "2m", 0.2609, 0, 0.7771], ["Y", "2n", 0.2452, 0.5, 0.2289], ["Ga", "1a", 0, 0, 0], ["Ge", "1e", 0.5, 0.5, 0], ["Te", "1f", 0, 0.5, 0.5], ["Te", "1g", 0.5, 0, 0.5]], "relaxed_in": "r²SCAN+rVV10", "starting_structure": "a calculated one from the Alexandria database"}, "ground_state": {"method": "r²SCAN+rVV10", "program": "dft", "energy_above_hull_meV_per_atom": 84, "magnetic_order": "none"}, "notes_on_the_results": {"notes": ["The plasma frequency is 2.76 eV at 8° from a, 2.68 along b and 1.64 at 8° from the normal to the ab plane, with a root mean square of 2.42. On their own k-mesh, these sums have 0.52 states per eV and atom at the Fermi level.", "The resistivity times λ is 24.7 × 10⁻¹⁶ Ω m² along b, 25.2 at 12° from a and 61.2 at 12° from the normal to the ab plane, with a harmonic mean of 31.1."]}, "run_times": {"this_property": ["r²SCAN+rVV10 single point with band energies, 7 runs (8 atoms, 200 k-points): from 11 s (bands at 100 k-points) to 34 s (bands at 1,899 k-points) on 16 vCPUs (AMD EPYC), summing to 2.0 min.", "BoltzTraP2, band interpolation and Boltzmann transport, 4 runs (8 atoms, 6 bands): from 3 s (100 irreducible k-points) to 13 s (1,899 irreducible k-points) on 4 vCPUs (AMD EPYC), summing to 24 s.", "Together these used 34 vCPU-minutes."]}}